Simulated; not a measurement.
{"formula": "Li6SeO6", "space_group": "R-3", "property": "electric field gradients and quadrupole couplings", "method": {"name": "r²SCAN", "program": "dft", "known_error": "In our tests on 74 crystals, 83 quadrupole couplings of various elements lay typically 10% from the measured ones, and within 25% four times in five, though small ones can be far off."}, "notes": ["The gradients are for atoms at rest. Vzz is the tensor's principal value of largest size. A coupling is the size of eQVzz/h, for the isotope's tabulated quadrupole moment Q (Stone, IAEA, INDC(NDS)-0833, 2021).", "The remaining notes are on the crystal's structure and ground state.", "The gap in r²SCAN is typically 20 to 30% too narrow, by our tests."], "structure": {"cell": {"a": 7.72, "c": 6.659}, "sites": [["Li", "18f", 0.0475, 0.2636, 0.6801], ["Se", "3a", 0, 0, 0], ["O", "18f", 0.0526, 0.2119, 0.1592]], "relaxed_in": "r²SCAN", "starting_structure": "a calculated one, made by putting other elements into a structure from the Materials Project or the Crystallography Open Database and relaxing it with the learned potential PET-OMat"}, "values": {"sites": {"Li": {"Vzz_1e21_V_per_m2": -0.195, "asymmetry": 0.63, "Vzz_axis": "towards a neighbouring O", "isotope": "7Li", "quadrupole_coupling_size_MHz": 0.188, "highest_NQR_line_MHz": 0.1}, "Se": {"Vzz_1e21_V_per_m2": 0.26, "asymmetry": 0.0}, "O": {"Vzz_1e21_V_per_m2": 15.0, "asymmetry": 0.07, "isotope": "17O", "quadrupole_coupling_size_MHz": 9.3, "highest_NQR_line_MHz": 2.79}}}, "ground_state": {"method": "r²SCAN", "program": "dft", "energy_above_hull_meV_per_atom": 4, "magnetic_order": "none"}, "run_times": {"this_property": ["r²SCAN single point with electric field gradients (13 atoms, 325 k-points): 8 s on 4 vCPUs (Intel Xeon)."]}}